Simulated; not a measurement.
{"formula": "GdTiO3", "space_group": "Pnma", "property": "electronic permittivity and Born charges", "method": {"name": "HSE06 perturbation theory, with the ions held, on the structure from r²SCAN+U (U = 1.4 eV on Ti), in its magnetic order", "program": "dft", "known_error": "In our tests of HSE06 on 15 magnetic insulators, beside four in which it gave no value or didn't finish, the electronic permittivity was typically 6% from the measured one, and no crystal's mean error was much over 10%, except in two compounds of Eu, whose values were 20 and 51% too high."}, "notes": ["The indices and the reflectance, at normal incidence, hold well below the gap and above the vibrations, and the polarisability is by Clausius and Mossotti's relation. A single permittivity is a mean over directions, and the single index and the reflectance follow from the mean electronic permittivity. The principal indices are listed lowest first, and the birefringence is their spread.", "Tensors have x along a and y in the plane of a and b, and a Born tensor is that of the atom at its site's listed position, with a row for each direction of the field. An element's sites are numbered in the structure's order.", "The structure's stability wasn't tested in HSE06.", "The remaining notes are on the crystal's structure and ground state.", "In our tests on oxides, the gap in r²SCAN with a U missed measured ones by 0.5 eV on average, and was about as often too wide as too narrow.", "r²SCAN+U can choose the wrong magnetic order, or give one to a crystal that really has none."], "caution": "Some of these results are doubtful; see the notes after them.", "values": {"electronic_permittivity": 4.96, "refractive_index": 2.23, "principal_refractive_indices": [2.189, 2.242, 2.249], "birefringence": 0.059, "reflectance_below_the_gap": 0.145, "electronic_polarisability_Å3_per_formula_unit": 8.05, "electronic_permittivity_tensor": [[5.06, 0, 0], [0, 4.79, 0], [0, 0, 5.03]], "born_charges_e": [{"site": "Gd", "mean": 4.03, "tensor": [[4.06, 0, 0.18], [0, 3.89, 0], [0.29, 0, 4.14]]}, {"site": "Ti", "mean": 3.69, "tensor": [[3.58, -0.16, -0.37], [-0.24, 3.83, -0.3], [-0.19, -0.05, 3.66]]}, {"site": "O1", "mean": -2.66, "tensor": [[-2.03, 0, -0.54], [0, -3.43, 0], [-0.48, 0, -2.51]]}, {"site": "O2", "mean": -2.53, "tensor": [[-2.81, 0.16, 0.51], [0.14, -2.14, 0.06], [0.56, 0.01, -2.64]]}]}, "structure": {"cell": {"a": 5.745, "b": 7.659, "c": 5.391}, "sites": [["Gd", "4c", 0.0733, 0.25, 0.478], ["Ti", "4a", 0, 0, 0], ["O", "4c", 0.4644, 0.25, 0.6156], ["O", "8d", 0.1921, 0.5551, 0.6934]], "relaxed_in": "r²SCAN+U (U = 1.4 eV on Ti)", "starting_structure": "a calculated one from the Materials Project"}, "ground_state": {"method": "r²SCAN+U", "program": "dft", "energy_above_hull_meV_per_atom": 0, "magnetic_order": "ferrimagnetic"}, "notes_on_the_results": {"notes": ["Where the gap without exact exchange is narrow or closed, as it is here, HSE06's electronic permittivity can be far off.", "The remaining notes are on the crystal's structure and ground state.", "The lowest calculated mixture of competing phases rests on the fitted energy of Ti, with which that metal's compounds are usually off by 0.1 eV for each of its atoms, and seldom by over 0.3. Alloys and other metal-rich compounds of Ti are left out in r²SCAN+U, and one of them might lower the mixture."]}, "run_times": {"this_property": ["HSE06 single point (20 atoms, 36 k-points, spin-polarised): 2.5 min on 16 vCPUs (AMD EPYC).", "HSE06 DFPT permittivity and Born charges with their ground state (20 atoms, 36 k-points, spin-polarised): 61 min on 16 vCPUs (Intel Xeon).", "Together these used 17 vCPU-hours."]}}